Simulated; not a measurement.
{"formula": "AgCuZnSiTe4", "space_group": "I-4", "property": "point defect", "of": {"defect": "F on Te's site"}, "method": {"name": "r²SCAN+rVV10 supercell at one k-point, searched from several starting structures in PBEsol, corrected for its size, and set against HSE06's band edges", "program": "VASP 6.6.1, with our DFT code for the band edges and the permittivity, and pydefect 0.10.1 for the correction", "known_error": "Twenty donors' levels were 0.15 eV from measured ones on average, but the seven deeper than 0.1 eV were 0.4 off and the worst 1.4; formation energies were 0.5 eV off for Schottky and Frenkel pairs, nearly all in halides, and a like calculation of neutral oxygen vacancies was 0.8 eV off."}, "notes": ["Charges from +1 to −1 were calculated, in a supercell of 48 atoms whose images lie 11.3 Å apart. There, at one mean-value k-point, away from Γ, VASP relaxed eleven defect structures with PBEsol, and then, with r²SCAN+rVV10, the best at each charge that the defect held. A relaxation stops, often at its first step in the second functional, once it is predicted to gain under 4 meV more in the first or 8 meV in the second, and that gain is counted. One that runs out of steps may have up to 50 meV left. The size correction (after Kumagai and Oba) uses a static permittivity of 11.1 to 11.9 by axis, from our DFT code's perturbation theory with r²SCAN. That functional gives this crystal a direct gap of only 0.48 eV, so the permittivity is a rough one, from a coarse k-mesh that avoids the points of high symmetry.", "F₂ is taken as no richer than at 1000 K and 1 bar, and all else is at 0 K.", "Only the nearest neighbours are listed, so longer bonds may be left out.", "The remaining notes are on the crystal's structure and ground state.", "The ground state's two gaps alone don't show whether spin–orbit coupling has inverted the bands.", "r²SCAN+rVV10 puts Cu's and Ag's filled d levels too high, so such a compound's gap is typically 0.6 to 1.1 eV too narrow, and can close.", "With spin–orbit coupling a gap in r²SCAN+rVV10 is usually too narrow, unless the bands are inverted, so it needn't be nearer the real one than the gap without."], "values": {"host_band_gap_eV": 0.98, "stable_charges": [1, -1], "transition_levels": [{"charges": "+1/-1", "above_valence_band_eV": 0.73, "below_conduction_band_eV": 0.25}], "formation_energy_with_fermi_level_at_valence_band_top_eV": {"+1": 1.56, "-1": 3.03}, "formation_energy_with_fermi_level_in_mid_gap_eV": 2.06, "growth_for_these_energies": {"favours_the_defect": "most", "chemical_potentials_from_elements_at_0_K_eV": {"F": -4.19, "Te": -0.01}, "in_equilibrium_with": ["the phases into which the crystal would decompose, in its place", "solid Si₂Te₃ from our own calculations", "solid SiTe₂ (structure by analogy)", "solid SiF₄ from the Materials Project"]}}, "structure": {"cell": {"a": 6.038, "c": 12.176}, "sites": [["Ag", "2a", 0, 0, 0], ["Cu", "2b", 0, 0, 0.5], ["Zn", "2c", 0, 0.5, 0.25], ["Si", "2d", 0, 0.5, 0.75], ["Te", "8g", 0.228, 0.2461, 0.6266]], "relaxed_in": "r²SCAN+rVV10", "starting_structure": "a calculated one from the Open Quantum Materials Database"}, "ground_state": {"method": "r²SCAN+rVV10", "program": "our DFT code", "energy_above_hull_meV_per_atom": 28, "magnetic_order": "none"}, "notes_on_the_results": {"notes": ["Aligned by the mean electrostatic potential, HSE06's valence-band top lies 0.36 eV below r²SCAN+rVV10's, and its conduction-band bottom 0.16 eV above r²SCAN+rVV10's, whose gap is 0.46 eV with the supercell's settings. These values leave out spin–orbit coupling, which narrows the ground state's gap by 0.17 eV. Unless it is said below, a deep level stays put while those edges move, so its depth changes by that edge's shift.", "The level (+1/−1) takes more than one electron at once (negative U), and there the charge 0 lies 0.24 eV higher by a hydrogen-like estimate.", "At a charge of +1, it has 1 Si at 1.62 Å, where Te had 1 Cu at 2.55 Å, 1 Si at 2.55 Å, 1 Zn at 2.68 Å and 1 Ag at 2.72 Å (of which 1 Ag is now 3.53 Å away, 1 Cu is now 3.69 Å away and 1 Zn is now 3.90 Å away), and lies 1.0 Å off the site. At a charge of −1, it has 1 Zn at 1.94 Å, 1 Cu at 2.29 Å and 1 Ag at 2.46 Å, where Te had 1 Cu at 2.55 Å, 1 Si at 2.55 Å, 1 Zn at 2.68 Å and 1 Ag at 2.72 Å (of which 1 Si is now 3.36 Å away), and lies 1.2 Å off the site, and one Ag atom has moved 1.3 Å towards the defect's site.", "These energies put the crystal 28 meV per atom above its competing phases of other formulas, which is within the functional's error, so it is taken as level with them, which narrows the chemical potentials' range or fixes them."]}, "run_times": {"this_property": ["Our DFT code, r²SCAN single point, 2 runs (8 atoms): 7 s (4×4×4 k-mesh) and 31 s (200 k-points) on 4 vCPUs (Intel Xeon).", "Our DFT code, r²SCAN single point with band energies, 3 runs (8 atoms): from 6 s (5×5×5 k-mesh, bands at 3 k-points) to 46 s (5×5×5 k-mesh, bands at 97 k-points) on 4 vCPUs, summing to 63 s.", "Our DFT code, HSE06 single point with band energies (8 atoms, 75 k-points, bands at 2 k-points): 2.1 min on 16 vCPUs (AMD EPYC).", "Our DFT code, HSE06 single point (8 atoms, 75 k-points): 58 s on 16 vCPUs (AMD EPYC).", "Our DFT code, r²SCAN DFPT permittivity and Born charges with their ground state (8 atoms, 4×4×4 k-mesh): 3.7 min on 16 vCPUs (AMD EPYC).", "Our DFT code, r²SCAN DFPT Γ-point phonons with their ground state (8 atoms, 4×4×4 k-mesh): 13 min on 16 vCPUs (AMD EPYC).", "pydefect, finite-size charge corrections, 10 runs: 2 s each on 4 vCPUs (AMD EPYC), summing to 20 s.", "Its runs, timed or not, include those on the perfect crystal, and any on an element, but not those behind its hull of competing phases."]}}